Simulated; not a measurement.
{"formula": "Ta2NiS5", "space_group": "Cmcm", "property": "relaxed structure and ground state", "method": {"name": "r²SCAN0", "program": "dft", "in_general": "The crystal is relaxed with density functional theory in a plane-wave PAW code, using r²SCAN0, a hybrid of r²SCAN with a quarter of exact exchange, with spin. DFT starts from a learned potential's guess (PET-MAD or PET-OMat) where that lies near the starting structure, and from the starting structure too where the guess goes far. A few collinear magnetic orders are tried wherever a moment survives, and the relaxation keeps the starting symmetry unless such an order lowers it. All this is at 0 K, for perfectly ordered crystals, without zero-point energy, spin–orbit coupling, a Hubbard U or long-range dispersion forces. Here r²SCAN relaxes each crystal first and searches its magnetic orders. r²SCAN0 then relaxes it again on a coarser k-mesh, and its energy is corrected to the usual mesh by the change that r²SCAN shows between the two. In HSE06, where we tested it, that leaves an error of about 2 meV per atom in an insulator, and up to 20 in a metal. Where both functionals give a crystal no moments and a gap of over 0.15 eV, and r²SCAN shows that the coarser mesh displaces its structure, that is corrected in the same way.", "caveats": ["r²SCAN0 is meant for wide gaps. In our tests, those that it put under 5 eV were 0.8 eV too wide on average.", "Elemental Ni's magnetic order and energy are in doubt, since its d orbitals have several states. In our tests in HSE06, a ferromagnet of lower symmetry lay 0.05 eV per atom below the cubic one that was compared."]}, "notes": ["Elemental Ni's magnetic order and energy are in doubt, since its d orbitals have several states. In our tests in HSE06, a ferromagnet of lower symmetry lay 0.05 eV per atom below the cubic one that was compared."], "structure": {"cell": {"a": 3.424, "b": 12.822, "c": 15.098}, "sites": [["Ni", "4c", 0, 0.198, 0.25], ["Ta", "8f", 0, 0.278, 0.6104], ["S", "4c", 0, 0.8123, 0.25], ["S", "8f", 0, 0.0931, 0.1349], ["S", "8f", 0, 0.3439, 0.0503]], "relaxed_in": "r²SCAN0", "starting_structure": "a calculated one from the Materials Project", "before_relaxation": {"space_group": "Cmcm", "cell": {"a": 3.43, "b": 12.67, "c": 15.162}, "sites": [["Ni", "4c", 0, 0.1992, 0.25], ["Ta", "8f", 0, 0.2782, 0.609], ["S", "4c", 0, 0.8138, 0.25], ["S", "8f", 0, 0.0904, 0.1361], ["S", "8f", 0, 0.3467, 0.0501]]}}, "values": {"volume_Å3_per_atom": 20.71, "density_g_per_cm3": 5.82, "formation_energy_eV_per_atom": -1.116, "band_gap_eV": 1.39, "least_direct_gap_eV": 1.39, "magnetic_order": "none"}, "notes_on_the_results": {"notes": ["Relaxed Ta₂NiS₅: space group Cmcm, 16 atoms in the primitive cell, 20.71 Å³ per atom, 5.82 g/cm³", "Neighbours: Ni has 4 S (2 at 2.20 and 2 at 2.25 Å) and 4 Ta at 2.73 Å [NiS₄ tetrahedron, angles 99 to 113°]. Ta has 6 S at 2.40 to 2.57 Å and 2 Ni at 2.73 Å [TaS₆ octahedron, angles 82 to 101°]. S1 has 2 Ni at 2.25 Å and 2 Ta at 2.40 Å. S2 has 1 Ni at 2.20 Å and 2 Ta at 2.41 Å. S3 has 3 Ta (2 at 2.49 and 1 at 2.57 Å). The shortest Ni–Ni distance is 3.42 Å and Ta–Ta 3.42 Å.", "The strongest bonds, judged by their lengths, form layers, and the shortest contact between those is S–S at 3.84 Å.", "Formation energy: −1.116 eV per atom, from fcc Ni (space group Fm-3m, antiferromagnetic in the lowest state that our search found in r²SCAN0, unlike the real metal), bcc Ta (space group Im-3m) and orthorhombic S₈ (space group Fddd).", "Magnetism: no moments. No lower state with moments came from a search in r²SCAN, or from a start with high spins in r²SCAN0.", "r²SCAN had relaxed the crystal to 20.74 Å³ per atom.", "Band gap (r²SCAN0): 1.39 eV, direct, at Γ. On this structure r²SCAN's gap is 0.11 eV, and direct. r²SCAN0 is meant for wide gaps. In our tests, those that it put under 5 eV were 0.8 eV too wide on average."]}, "run_times": {"this_calculation": ["r²SCAN single point, 4 runs (16 atoms): from 7 s (40 k-points) to 17 s (180 k-points, light settings) on 4 vCPUs (AMD EPYC), summing to 56 s.", "r²SCAN single point, 8 runs: from 7 s (16 atoms, 120 k-points, spin-polarised, light settings) to 39 s (32 atoms, 60 k-points, spin-polarised, light settings) on 16 vCPUs, summing to 2.8 min.", "r²SCAN relaxation, 2 runs (16 atoms): 19 s (324 k-points, 2 steps) and 23 s (225 k-points, 9 steps) on 16 vCPUs (AMD EPYC).", "r²SCAN0 single point, 3 runs (16 atoms): from 33 s (54 k-points) to 1.7 min (40 k-points, spin-polarised) on 16 vCPUs, summing to 2.8 min.", "r²SCAN0 single point, 2 runs (16 atoms, 40 k-points): 2.6 min and 4.7 min (spin-polarised) on 16 vCPUs.", "PBEsol+U single point (16 atoms, 12 k-points, spin-polarised): 11 s on 4 vCPUs (AMD EPYC).", "r²SCAN0 relaxation (16 atoms, 40 k-points, 6 steps): 2.0 min on 16 vCPUs (Intel Xeon).", "r²SCAN single point with band energies (16 atoms, 80 k-points, bands at 113 k-points): 9 s on 16 vCPUs (AMD EPYC).", "r²SCAN single point with band energies (16 atoms, 80 k-points, bands at 5 k-points): 8 s on 4 vCPUs (AMD EPYC).", "Together these used 4.3 vCPU-hours."]}}